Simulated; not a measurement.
{"series": "Capture at the (-1/-2) level of S_N in wurtzite AlN, alone and with a neighbouring defect", "what_changes": "the neighbour", "about": "These values are gathered from the members' own records, and the series may have further members that aren't given here. A pair of members is compared in the methods that have both. The methods disagree on it if two put it in opposite orders, each by more than any stated margin, and it's otherwise too close to tell if one is within that margin. Signs are counted likewise. A percentage is null where the mean size is within the margin. Agreement between methods doesn't show that they're right.", "quantities": [{"quantity": "the level above the valence band, in eV", "methods_and_checks": ["DFT, in supercells of 120 to 224 sites, with the screened hybrid HSE06, r²SCAN with 1/ε∞ of exact exchange (DD-r²SCAN), the middle-range hybrid HISS and plain r²SCAN. Each has its own band edges and its own curves, along the line between the two charges' minima. A small v is a vacancy. HSE06's levels passed their lab check, missing 55 measured ones, mostly in Si, Ge and GaN, by 0.13 eV on average (10% of the gap), while HISS's and r²SCAN's failed it. HSE06's differences within a host missed by 0.14 eV, nearly their own mean size, its only three in oxides were about 0.4 eV too shallow, and no gate oxide or silicon nitride was checked."], "members": [{"member": "S_N–v_Al", "note": "Its own record has further notes.", "HSE06": 2.47, "DD-r²SCAN": 3.05, "HISS": 3.0, "r²SCAN": 1.96}, {"member": "S_N–v_N", "HSE06": 5.33, "DD-r²SCAN": 5.99, "HISS": 5.95, "r²SCAN": 4.84}, {"member": "Ge_Al–S_N", "note": "It's outside the gap in r²SCAN.", "HSE06": 5.51, "DD-r²SCAN": 6.09, "HISS": 6.04, "r²SCAN": 5.01}], "agreement": {"margin": 0.03, "all methods": {"on_each_member's_sign": {"agree": 3, "disagree": 0}, "on_each_pair's_order": {"agree": 3, "disagree": 0}}, "DD-r²SCAN against HSE06": {"on_each_member's_sign": {"agree": 3, "disagree": 0}, "on_each_pair's_order": {"agree": 3, "disagree": 0}, "mean_difference": 0.607, "mean_absolute_difference_as_percent_of_the_mean_size": 13.7, "mean_absolute_difference_in_changes_between_members_as_percent_of_their_mean_size": 2.6}, "HISS against HSE06": {"on_each_member's_sign": {"agree": 3, "disagree": 0}, "on_each_pair's_order": {"agree": 3, "disagree": 0}, "mean_difference": 0.56, "mean_absolute_difference_as_percent_of_the_mean_size": 12.6, "mean_absolute_difference_in_changes_between_members_as_percent_of_their_mean_size": 3.0}, "r²SCAN against HSE06": {"on_each_member's_sign": {"agree": 3, "disagree": 0}, "on_each_pair's_order": {"agree": 3, "disagree": 0}, "mean_difference": -0.5, "mean_absolute_difference_as_percent_of_the_mean_size": 11.3, "mean_absolute_difference_in_changes_between_members_as_percent_of_their_mean_size": 0.7}}}, {"quantity": "the mean of the two charges' relaxation energies, in eV", "methods_and_checks": ["DFT, in supercells of 120 to 224 sites, with the screened hybrid HSE06, r²SCAN with 1/ε∞ of exact exchange (DD-r²SCAN), the middle-range hybrid HISS and plain r²SCAN. Each has its own band edges and its own curves, along the line between the two charges' minima. A small v is a vacancy. These missed their lab check: 20 in HSE06, mostly in GaN, were too large by 0.17 eV on average (53% of their mean), as an offset and not a factor, though changes within a host were good to 28%."], "members": [{"member": "S_N–v_Al", "note": "Its own record has further notes.", "HSE06": 0.77, "DD-r²SCAN": 0.85, "HISS": 0.89, "r²SCAN": 0.65}, {"member": "S_N–v_N", "HSE06": 0.72, "DD-r²SCAN": 0.76, "HISS": 0.79, "r²SCAN": 0.71}, {"member": "Ge_Al–S_N", "HSE06": 1.04, "DD-r²SCAN": 1.11, "HISS": 1.14, "r²SCAN": 1.01}], "agreement": {"margin": 0.03, "all methods": {"on_each_member's_sign": {"agree": 3, "disagree": 0}, "on_each_pair's_order": {"agree": 2, "disagree": 1}}, "DD-r²SCAN against HSE06": {"on_each_member's_sign": {"agree": 3, "disagree": 0}, "on_each_pair's_order": {"agree": 3, "disagree": 0}, "mean_difference": 0.0633, "mean_absolute_difference_as_percent_of_the_mean_size": 7.5, "mean_absolute_difference_in_changes_between_members_as_percent_of_their_mean_size": 12.5}, "HISS against HSE06": {"on_each_member's_sign": {"agree": 3, "disagree": 0}, "on_each_pair's_order": {"agree": 3, "disagree": 0}, "mean_difference": 0.0967, "mean_absolute_difference_as_percent_of_the_mean_size": 11.5, "mean_absolute_difference_in_changes_between_members_as_percent_of_their_mean_size": 15.6}, "r²SCAN against HSE06": {"on_each_member's_sign": {"agree": 3, "disagree": 0}, "on_each_pair's_order": {"agree": 2, "disagree": 1}, "mean_difference": -0.0533, "mean_absolute_difference_as_percent_of_the_mean_size": 6.3, "mean_absolute_difference_in_changes_between_members_as_percent_of_their_mean_size": 34.4}}}, {"quantity": "the classical barrier to capturing an electron, in eV, where the level is in the gap and the curves give one under 2.5", "methods_and_checks": ["DFT, in supercells of 120 to 224 sites, with the screened hybrid HSE06, r²SCAN with 1/ε∞ of exact exchange (DD-r²SCAN), the middle-range hybrid HISS and plain r²SCAN. Each has its own band edges and its own curves, along the line between the two charges' minima. A small v is a vacancy. These missed their lab check: half of 16 in HSE06 were 0.12 to 2.3 eV where the measured activation energy is under 0.09, so a high one doesn't show that the real capture is slow."], "members": [{"member": "S_N–v_Al", "note": "Its own record has further notes."}, {"member": "S_N–v_N", "HSE06": 0.07, "DD-r²SCAN": 0.0, "HISS": 0.0}, {"member": "Ge_Al–S_N", "note": "HISS's rests on an extended curve."}]}]}